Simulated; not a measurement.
{"property": "XPS core-level shifts at a defect", "host": "crystalline InGaZnO₄, with Ga and Zn ordered in rows", "formula": "InGaZnO4", "space_group": "P2/m", "defect": "an interstitial O", "symbol": "O_i(0)", "charge": 0, "series": ["Core-level shifts of the host's atoms around native defects in crystalline InGaZnO₄, with Ga and Zn ordered in rows"], "method": "Every value is calculated by DFT, and not measured, in the plane-wave PAW program VASP 6.6.1. The cell has 168 sites, on a lattice from r²SCAN in our DFT code, with one mean-value k-point, a cutoff of 410 eV, a finer grid for the density than usual and the PAW files Ga_d_GW, In_d, O and Zn. The start is the lowest state of this charge in an earlier search of many sites, shapes and spins, in r²SCAN and HSE06. Its relaxation is in the meta-GGA r²SCAN, as a closed shell. That state's bonds, charges and core levels are used to choose at most three atoms, within 5.5 Å of the defect. On that structure, r²SCAN, the screened hybrid HSE06 and the GGA PBEsol give each one's binding energy as the difference of two total energies (ΔSCF), without and with a whole core hole. Its electron leaves the cell, the valence electrons relax, and the atoms and the other core electrons are held. The hole has no spin, and there is no spin–orbit coupling. Such an energy holds a constant of the PAW file, so only its shift is given, from a reference in the same supercell. Our own code aligns each cell with the perfect one by its far atoms' core levels, and takes out the potential of a charged defect's images, as Kumagai and Oba's point charges (Phys. Rev. B 89, 195205) in the crystal's calculated static permittivity. Bader charges are from critic2, with the smooth valence density summed in the whole density's basins, so they can differ from all-electron ones. The warm-ups start from neutral atoms' density, which in a charged cell draws a harmless warning from VASP's mixer (BRMIX).", "definitions": "A positive shift is to a higher binding energy. It's that between two peaks of one sample, with one Fermi level, in the limit of few defects. A defect that moves the Fermi level also moves all the peaks together, which isn't counted. A charged defect's own potential is counted, with no screening by free carriers or by a nearby defect of the other sign. The initial-state part is from the Kohn–Sham core level in the ground state, and the screening part is the rest, which is negative where the electrons screen the hole better than at the reference. The final state is the one that an SCF with a closed shell reached, and there are no satellites, widths or intensities. Few atoms lie beside a dilute defect, so a shift doesn't show that its peak could be seen. A small v is a vacancy.", "lab_check": "This method missed its lab check, whose mark was a mean miss of 25%. On 36 shifts of a host's atom with one or two known bonds changed, r²SCAN's mean miss was 0.63 eV, or 56% of the measured shifts' mean size (59% in HSE06 and 52% in PBEsol). Of the 34 that were measured at 0.3 eV or more, it gave 33 the right sign and 1 almost no shift, but it gave the smaller shift of Si–H in silicon the wrong sign. All are lines of O, C, Si, Ge or As, so no metal's line was checked, and none was measured at a lone defect in a bulk crystal. They are of the same bond at a surface, at an interface or in a film, where its strain, screening and charge differ. Our shift was too large in 13 of the 14 where our defect was charged (mostly O–H), and too small in 15 of the 22 where it was neutral. On 6 shifts between two forms of a guest, mostly in heavily doped or implanted samples, r²SCAN's mean miss was 2.55 eV (89%), with every sign right. Most of that miss is from two shifts in SiO₂ between forms of opposite charge, which it made about 2.5 times too large.", "known_error": "In our tests in r²SCAN, a cell about twice as large moved 35 shifts at 16 charged defects by a mean 0.02 eV (1.5% of their mean size) and at most 0.08, and 12 shifts at 6 neutral ones by a mean 0.04 eV (6%) and at most 0.15, at a deep defect in silicon. A cutoff of 600 eV with harder PAW files for the light elements moved 20 shifts by a mean 0.01 eV (0.7%). Like atoms' core levels in the perfect cells differ by up to 0.04 eV, and mostly by under 0.01, so a shift of under 0.1 eV means little. Searching 61 defects again, with three times the random moves, found a lower state at 7 of their 183 stable charges (4%).", "lines": [{"line": "O 1s", "atom": "O1", "which": "part of the defect itself, on no site of O's own or sharing one", "neighbours_in_r²SCAN": "1 O at 1.45 Å, 1 Ga at 1.90 Å and 1 In at 2.17 Å", "Bader_charge_in_r²SCAN_e": -0.71, "against": "the mean line of O's sites in the perfect crystal", "shift_eV": {"r²SCAN": 1.75, "HSE06": 1.84, "PBEsol": 1.65}, "agreement_between_methods": "The three methods agree on the sign. They span 0.19 eV, or 11% of their mean size.", "parts_in_r²SCAN_eV": {"initial_state": 1.37, "screening": 0.38}, "alignment_and_images_included_in_r²SCAN_eV": 0.02, "reference_sites_in_r²SCAN": [{"share": 0.25, "neighbours": "2 Ga at 1.88 to 2.15 Å and 2 Zn at 1.97 to 1.98 Å", "Bader_charge_e": -1.3, "shift_from_the_mean_eV": 0.07}, {"share": 0.25, "neighbours": "2 Ga at 1.89 to 1.90 Å and 2 Zn at 1.99 to 2.34 Å", "Bader_charge_e": -1.3, "shift_from_the_mean_eV": 0.27}, {"share": 0.25, "neighbours": "1 Zn at 1.98 Å and 3 In at 2.15 to 2.17 Å", "Bader_charge_e": -1.28, "shift_from_the_mean_eV": -0.24}, {"share": 0.25, "neighbours": "1 Ga at 1.94 Å and 3 In at 2.21 to 2.23 Å", "Bader_charge_e": -1.3, "shift_from_the_mean_eV": -0.1}]}, {"line": "O 1s", "atom": "O19", "which": "of the O at and around the defect, the one with the largest negative initial-state shift, which is on or near a site of its own, 4.7 Å from the nearest part of the defect", "neighbours_in_r²SCAN": "2 Ga at 1.87 to 1.90 Å and 1 Zn at 1.97 Å", "Bader_charge_in_r²SCAN_e": -1.31, "against": "the line of O on the same kind of site in the perfect crystal", "shift_eV": {"r²SCAN": -0.21, "HSE06": -0.22, "PBEsol": -0.2}, "shift_from_the_mean_line_of_all_its_sites_eV": {"r²SCAN": 0.06, "HSE06": 0.06, "PBEsol": 0.07}, "agreement_between_methods": "The three methods agree on the sign. They span 0.02 eV, or 10% of their mean size.", "parts_in_r²SCAN_eV": {"initial_state": -0.25, "screening": 0.04}, "alignment_and_images_included_in_r²SCAN_eV": 0.02, "reference_sites_in_r²SCAN": [{"share": 0.25, "neighbours": "2 Ga at 1.88 to 2.15 Å and 2 Zn at 1.97 to 1.98 Å", "Bader_charge_e": -1.3, "shift_from_the_mean_eV": 0.07}, {"is_this_atom's": true, "share": 0.25, "neighbours": "2 Ga at 1.89 to 1.90 Å and 2 Zn at 1.99 to 2.34 Å", "Bader_charge_e": -1.3, "shift_from_the_mean_eV": 0.27}, {"share": 0.25, "neighbours": "1 Zn at 1.98 Å and 3 In at 2.15 to 2.17 Å", "Bader_charge_e": -1.28, "shift_from_the_mean_eV": -0.24}, {"share": 0.25, "neighbours": "1 Ga at 1.94 Å and 3 In at 2.21 to 2.23 Å", "Bader_charge_e": -1.3, "shift_from_the_mean_eV": -0.1}]}], "structure_in_r²SCAN": {"shape": "One O lies 0.76 Å from a 4-fold site of O, with 1 O at 1.45 Å, 1 Ga at 1.90 Å and 1 In at 2.17 Å. The site of O that holds O and O is of kind 4 of 4, which has 1 Ga at 1.94 Å and 3 In at 2.21 to 2.23 Å in the perfect crystal.", "largest_force_eV_per_Å": 0.03, "triplet_above_the_closed_shell_at_this_structure_and_k_point_eV": 2.62, "nearest_and_most_shifted_atoms": {"columns": "atom, x, y and z (Å from the defect's middle), Bader charge (e), and initial-state shift (eV; Ga 2p, In 3d, O 1s and Zn 2p) from its own site in the perfect crystal, or for one of the defect's own atoms from its reference", "rows": ["O1 0.000 0.000 0.000 -0.71 +1.37", "O2 1.162 0.672 -0.553 -0.70 +1.25", "Ga3 0.463 0.271 1.818 +1.95 -0.08", "In4 -1.201 -0.692 -1.668 +1.95 -0.04", "O5 -1.197 -0.677 2.037 -1.29 -0.10", "O6 2.131 -0.643 1.791 -1.29 +0.00", "O7 0.507 2.170 1.797 -1.29 -0.01", "O8 -2.823 0.272 -0.575 -1.28 -0.04", "O9 -1.176 -2.581 -0.578 -1.28 -0.05", "In10 2.311 -0.641 -1.748 +1.94 -0.05", "In11 0.597 2.332 -1.738 +1.94 -0.06", "O12 -1.063 1.257 -2.568 -1.28 +0.16", "O13 0.553 -1.547 -2.575 -1.28 +0.16", "Zn14 -1.131 -2.534 1.401 +1.33 +0.00", "Zn15 -2.782 0.293 1.401 +1.33 +0.02", "O16 2.214 -2.485 -0.460 -1.30 -0.01", "O17 0.486 0.281 3.782 -1.31 +0.18", "O18 2.310 1.341 -2.779 -1.30 -0.17", "O19 -1.039 -2.554 3.861 -1.31 -0.25", "O20 -2.745 0.370 3.876 -1.31 -0.24"]}, "primitive_cell_Å": ["6.6346 0.0248 0.0275", "-1.6479 2.8543 0.0000", "1.6985 0.9806 8.6074"], "supercell_matrix": [[-2, -3, 1], [0, 3, -1], [-1, -3, -1]], "nearest_image_Å": 13.2}, "run_times": ["r²SCAN relaxation in VASP, with core levels and a triplet's single point (169 atoms): 6,339 s on 16 vCPUs (AMD EPYC).", "r²SCAN relaxation of the perfect cell in VASP, with core levels (168 atoms): 1,183 s on 16 vCPUs (AMD EPYC).", "r²SCAN single point in VASP, and its Bader charges in critic2, 2 runs (168 to 169 atoms): 760 to 994 s each on 16 vCPUs (AMD EPYC).", "r²SCAN single points without a core hole and with each, in VASP, from a semilocal warm-up, 2 runs (168 to 169 atoms): 2,388 to 2,516 s each on 16 vCPUs (AMD EPYC).", "HSE06 single point without a core hole, in VASP, from a semilocal warm-up, 2 runs (168 to 169 atoms): 3,120 to 3,777 s each on 16 vCPUs (AMD EPYC).", "HSE06 single point with a core hole, in VASP, from a semilocal warm-up, 6 runs (168 to 169 atoms): 2,747 to 3,904 s each on 16 vCPUs (AMD EPYC, Intel Xeon).", "PBEsol single points without a core hole and with each, in VASP, from a semilocal warm-up, 2 runs (168 to 169 atoms): 853 to 3,202 s each on 16 vCPUs (AMD EPYC).", "PBEsol single point without a core hole, in VASP, from a semilocal warm-up (168 atoms): 293 s on 16 vCPUs (AMD EPYC)."]}